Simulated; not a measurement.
{"formula": "Sc2Mn4Co3C3", "space_group": "C2/c", "property": "relaxed structure and formation energy", "method": {"name": "r²SCAN", "program": "dft", "known_error": "On magnetic metals in our tests, it missed measured formation enthalpies by 0.08 eV per atom and volumes by 2% on average. Its competing phases and elements may have used any of our builds. Put on one zero, their energies agreed within 0.13 meV per atom in nine of ten, but about one magnetic run in fifty ended in another state."}, "notes": ["A learned potential took the relaxation's first steps, and DFT finished it. No distortion of lower symmetry was looked for, except any that an order of spins or orbitals brings, so the crystal may be unstable against one.", "The hull is built from a list of measured and predicted phases of these elements, in the same method. Most of those were relaxed by a learned potential and then loosely by DFT, which in a few left the potential's cell as it was.", "In our tests the cohesive energies of 22 transition metals missed by 0.4 eV per atom on average, and a compound carries its elements' errors in proportion.", "The states at the Fermi level are averaged over about 0.1 eV.", "A label such as Mn1 counts that element's sites, in the structure's order.", "Our list of phases has no other structure of this formula, so none was compared.", "r²SCAN puts the magnetic metals Cr, Fe and Co too low in energy beside many of their compounds, so one that has been made can seem unstable, most of all where that element is among its competing phases. In our tests, the formation energies of CoSb, Co₂P, Zr₂Co, HfCo₂, FeGe, FeSi and Cr₃Si lay about 0.1 to 0.2 eV per atom above measured ones, but those of Pt's alloys with Cr or Fe (CrPt₃, FePt, FePt₃ and Fe₃Pt) lay about as far below.", "r²SCAN can give a metal moments that are too large, or that the real one lacks, and can choose the wrong order."], "values": {"formation_energy_eV_per_atom": -0.229, "energy_above_hull_meV_per_atom": 124, "cohesive_energy_eV_per_atom": 5.06, "band_gap_eV": 0.0, "states_at_fermi_level_per_eV_per_atom": 0.29, "unenhanced_sommerfeld_coefficient_mJ_per_K2_per_mol_of_atoms": 0.67, "density_g_per_cm3": 6.29, "volume_Å3_per_atom": 11.49, "magnetic_order": "antiferromagnetic", "kind_of_order_is_decided_in_this_method": true, "net_moment_μB_per_formula_unit": 0.0, "dimensions_of_bonding": 3, "is_polar": false, "nearest_neighbours_Å": {"Mn–C": 1.94, "Sc–C": 2.25, "Co–Co": 2.53}, "neighbours": {"Sc": "3 C (1 at 2.25, 1 at 2.28 and 1 at 2.29 Å), 8 Mn at 2.90 to 3.00 Å, 6 Co at 2.97 to 3.08 Å and 2 Sc at 3.28 and 3.37 Å", "Mn1 and Mn2": "3 C at 1.94 Å, 3 Co at 2.56 to 2.58 Å, 5 Mn at 2.64 to 2.97 Å and 4 Sc at 2.90 to 3.00 Å", "Co1 and Co2": "4 Co at 2.53 Å, 4 Mn at 2.56 to 2.58 Å and 4 Sc at 2.97 to 3.08 Å", "C1 and C2": "4 Mn at 1.94 Å and 2 Sc at 2.25 to 2.29 Å [CMn₄Sc₂ octahedron, angles 86 to 100°]"}, "lowest_mixture_of_other_formulas": [{"formula": "Mn2Co", "space_group": "I4/mmm", "share_of_atoms": 0.472, "formation_energy_eV_per_atom": -0.227, "structure_is_from": "our own calculations"}, {"formula": "Sc3CoC4", "space_group": "Immm", "share_of_atoms": 0.444, "formation_energy_eV_per_atom": -0.535, "structure_is_from": "the Materials Project"}, {"formula": "MnCo2", "space_group": "Cmmm", "share_of_atoms": 0.056, "formation_energy_eV_per_atom": -0.151, "structure_is_from": "our own calculations"}, {"formula": "C", "share_of_atoms": 0.028}], "energy_above_that_mixture_meV_per_atom": 124}, "structure": {"cell": {"a": 8.752, "b": 5.067, "c": 12.785, "beta": 103.41}, "sites": [["Sc", "8f", 0.0416, 0.0816, 0.8819], ["Mn", "8f", 0.1101, 0.4066, 0.0803], ["Mn", "8f", 0.2278, 0.4211, 0.4198], ["Co", "4e", 0, 0.4224, 0.25], ["Co", "8f", 0.2532, 0.3379, 0.7487], ["C", "4c", 0.25, 0.25, 0], ["C", "8f", 0.0882, 0.2641, 0.5001]], "relaxed_in": "r²SCAN", "before_relaxation": {"source": "a calculated one from the Open Quantum Materials Database", "space_group": "C2/c", "cell": {"a": 8.687, "b": 5.013, "c": 12.642, "beta": 103.86}, "sites": [["Sc", "8f", 0.037, 0.0822, 0.8755], ["Mn", "8f", 0.1097, 0.4025, 0.0791], ["Mn", "8f", 0.2296, 0.421, 0.421], ["Co", "4e", 0, 0.4106, 0.25], ["Co", "8f", 0.2485, 0.3373, 0.7499], ["C", "4c", 0.25, 0.25, 0], ["C", "8f", 0.088, 0.264, 0.5001]]}}, "notes_on_the_results": {"notes": ["Through its 3 C, Sc shares edges with 1 Sc and 2 Mn, and corners with 1 Sc (Sc–C–Sc 180°) and 8 Mn. Through its 3 C, each Mn shares edges with 1 Sc and 2 Mn, and corners with 4 Sc and 5 Mn (Mn–C–Mn 94 to 180°). That count leaves out Co.", "The formation energy is relative to hcp Sc (ferromagnetic in r²SCAN, unlike the real metal; the moments lower that metal by about 40 meV per Sc atom), antiferromagnetic δ-Mn (lower in r²SCAN than its usual form), ferromagnetic fcc Co (lower in r²SCAN than its usual form) and graphite."]}, "run_times": {"relaxation_and_ground_state": ["The learned potential PET-OMat, first guess at the structure, which DFT may not use (24 atoms): 14 s on 4 vCPUs (AMD EPYC).", "r²SCAN single point (24 atoms, 36 k-points, spin-polarised): 60 s on 4 vCPUs (Intel Xeon).", "r²SCAN single point, 82 runs: from 13 s to 5.8 min (both of those: 24 atoms, 120 k-points, spin-polarised, light settings) on 16 vCPUs, summing to 98 min.", "r²SCAN relaxation, 3 runs (24 atoms, 160 k-points, spin-polarised): from 59 s to 2.1 min (both of those: 6 steps) on 16 vCPUs, summing to 4.2 min.", "r²SCAN single point with band energies (24 atoms, 363 k-points, bands at 233 k-points, spin-polarised): 1.8 min on 16 vCPUs (AMD EPYC).", "Together these used 28 vCPU-hours."]}}